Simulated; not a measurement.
{"formula": "InAs", "crystal": "InAs", "space_group": "F-43m", "property": "how much a point defect lowers the lattice thermal conductivity", "of": {"defect": "N on As's site", "site": "4c (0.25, 0.25, 0.25)", "charge": 0, "unpaired_electrons": 0, "guest's_distance_from_that_site_in_r²SCAN_Å": 0.0, "masses_amu": {"N": 14.0, "As": 74.9}, "1e20_per_cm3_as_percent_of_the_atoms": 0.29}, "series": ["Defects on As's site in InAs, at a charge of 0, as scatterers of heat", "N on As's site in InAs, at each charge, as a scatterer of heat", "N on As's site in different crystals, at a charge of 0, as a scatterer of heat"], "method": {"programs": "VASP 6.6.1 for the forces, phono3py 4.13 for three-phonon scattering and the Boltzmann equation, FourPhonon 1.3 for four-phonon scattering, and our own scripts for the sum over the three lowest branches, isotope scattering (by Tamura's formula), relaxations, force constants and T-matrix", "steps": ["The defect's spin and starting structure were taken from a separate search of ours in VASP, among several structures. By that search's energies in r²SCAN+rVV10, set against HSE06's band edges, this is its stable charge for Fermi levels from 0 to 0.43 eV above the valence-band top, in a gap of 0.43 eV.", "It was relaxed in r²SCAN in supercells of 64 and 216 sites, and from r²SCAN's structure in HSE06 and in PBEsol in 64, each at that method's own lattice constants. Since one k-point can distort a defect in the small supercell, r²SCAN relaxed it there with 4 symmetric ones, and the force that one alone then leaves was taken out of the other two methods' relaxations. Its distances and stretching constants are given for the large supercell in r²SCAN, and for the small one in the other two.", "In each of those, force constants were calculated for the guest and its first neighbours, and for any far-moved or spin-bearing atoms and their neighbours, by moves of ±0.02 Å, with symmetry used for equivalent atoms. HSE06 and PBEsol take the change from the small supercell to the large one from r²SCAN. Further out, to about 12 Å, the change in the force constants comes from the defect's strain and the pure crystal's third-order constants.", "Each phonon's rate of scattering is the T-matrix's, which holds to all orders for one defect in an endless crystal (after Mingo and others, 2010). It's averaged over the defect's orientations, multiplied by the concentration, and added to the phonon's other rates. A rate that is given for a frequency is a weighted mean over the phonons within about 12% of it, each scaled to it as the fourth power (or within about 20% and as the square, for the pure crystal's). So near a sharp resonance it can be far from the rate at that very frequency. Mass and bonds interfere, so their separate parts don't add up to the whole. A resonance here is a frequency at which one scattering channel's phase shift rises through an odd multiple of π/2, where that channel scatters as strongly as it can. It may be sharp or very broad, and is counted only if the shift goes on by at least 0.1π before it falls back. The shifts are found with the crystal's spectrum smoothed over about 0.2% of its highest frequency, so a resonance that needs a sharper feature of that spectrum, such as a flat band's edge, isn't counted. In 200 tests on coarser grids of frequencies and wavevectors, 96% gave the same result within 3%. In the others the lowest resonance moved by up to 60%, or was found on only one grid.", "The pure crystal was relaxed in each method, at 0 K and with no thermal expansion. HSE06's was relaxed in r²SCAN with the hybrid's change in the forces and stress added, as found in a supercell of 64 atoms.", "Its harmonic force constants come from moving each atom by ±0.02 Å, in r²SCAN in a supercell of 216 atoms. HSE06's and PBEsol's are those, plus the method's own difference from r²SCAN in 64 atoms. Each supercell has one k-point, away from Γ, and a cutoff of 420 eV. The host's In has its d shell in the PAW core. The dipoles' long-range part has VASP's Born charges in PBEsol, and the electronic permittivity in HSE06 from our DFT code. It's multiplied by 1.01 in HSE06 and 0.86 in PBEsol, as fitted to their distant force constants.", "Its third- and fourth-order constants were fitted to the forces in small, randomly shaken supercells, in r²SCAN and in PBEsol. HSE06 has no fit of its own. It takes r²SCAN's, with the third order multiplied by 1.03, the ratio of the two methods' cubic forces in one shaken supercell.", "The conductivity is the lattice's alone, with three-phonon, four-phonon and natural isotope scattering, and is a mean over directions unless one is named. Relaxation times were summed over a mesh of 29,791 wavevectors, except in the three lowest branches, which our own script summed over 6,000 distinct ones that crowd towards Γ. There the three- and four-phonon rates are interpolated, with the three-phonon ones near Γ calculated on meshes two and four times as fine. For longer waves than were calculated, both are taken to fall as the square of the frequency. What the full solution of the Boltzmann equation adds to the relaxation times' result was taken from a mesh of 9,261 wavevectors, and the tunnelling between branches was added."], "known_error": "This method missed our pass mark against measurements at 300 K. For 11 impurities that give few free carriers, r²SCAN's added thermal resistivity is typically off by a factor of 1.6, either way, where the mark was 1.5. The worst three are off by 2.5 to 3, and the conductivity itself typically by 22%. Of 21 pairs of their samples that differ clearly, 15 are in the right order. A twelfth impurity gave no result. The change in the force constants is cut off beyond the nearest atoms, in every method alike. Against r²SCAN's own forces for a frozen sound wave, on ten dopants, that put the bonds' part of the scattering off by about 10% in the middle of the acoustic band, and by a typical factor of 1.5 (2.7 at worst) at the lowest frequencies tested, either way. Against published calculations of 12 defects, r²SCAN's added resistivity is within 40% for nine. For three shallow dopants it's about two to four times smaller than theirs, which we haven't explained."}, "results": {"r²SCAN": {"mean_conductivity_at_300_K_W_per_m_K": {"pure": 25.3, "1e17 per cm³": 25.3, "1e18 per cm³": 25.2, "1e19 per cm³": 24.3, "1e20 per cm³": 19.4, "1e21 per cm³": 10.7}, "defects_per_cm3_that_lower_it_by": {"a tenth": 2.9e+19, "half": 5.8e+20}, "with_1e20_defects_per_cm3": {"fall_at_300_K_percent": 23, "added_thermal_resistivity_at_300_K_m_K_per_kW": 12, "conductivity_at_300_K_with_part_of_the_scattering_W_per_m_K": {"the change of mass alone": 22.7, "the change of the bonds alone": 20.3}, "other_conductivities_W_per_m_K": {"at 200 K": {"pure": 42.9, "with_defects": 29.0}, "at 400 K": {"pure": 17.5, "with_defects": 14.4}, "at 600 K": {"pure": 10.3, "with_defects": 9.14}, "with boundaries that limit free paths to 20 nm, at 300 K": {"pure": 3.37, "with_defects": 2.85}, "with boundaries that limit free paths to 100 nm, at 300 K": {"pure": 7.73, "with_defects": 5.99}, "with boundaries that limit free paths to 1000 nm, at 300 K": {"pure": 16.4, "with_defects": 12.1}}, "below_which_half_of_the_heat_is_carried_by_relaxation_times_at_300_K": {"frequency_THz": {"pure": 1.1}, "free_path_nm": {"pure": 420}}, "mean_scattering_rates_of_phonons_at_300_K_per_ns": {"0.5 THz": {"by_the_defects": 0.032, "by_their_mass_alone": 0.017, "by_their_bonds_alone": 0.015, "in_the_pure_crystal": 2.8}, "1 THz": {"by_the_defects": 1.4, "by_their_mass_alone": 0.36, "by_their_bonds_alone": 0.97, "in_the_pure_crystal": 5.0}, "1.5 THz": {"by_the_defects": 22, "by_their_mass_alone": 4.0, "by_their_bonds_alone": 21, "in_the_pure_crystal": 29}, "2 THz": {"by_the_defects": 73, "by_their_mass_alone": 7.8, "by_their_bonds_alone": 70, "in_the_pure_crystal": 100}}}, "lowest_resonance": {"frequency_THz": 1.9}, "the_guest's_neighbours": [{"to": "4 In", "distance_Å": 2.27, "stretching_constant_eV_per_Å2": 4.5}], "As's_neighbours_in_the_pure_crystal": [{"to": "4 In", "distance_Å": 2.65, "stretching_constant_eV_per_Å2": 5.2}], "principal_stiffnesses_against_moving_that_atom_alone_eV_per_Å2": {"N": [9.9, 9.9, 9.9], "As in the pure crystal": [9.4, 9.4, 9.4]}}, "HSE06": {"mean_conductivity_at_300_K_W_per_m_K": {"pure": 28.4, "1e17 per cm³": 28.4, "1e18 per cm³": 28.3, "1e19 per cm³": 27.4, "1e20 per cm³": 22.1, "1e21 per cm³": 12.1}, "defects_per_cm3_that_lower_it_by": {"a tenth": 3.2e+19, "half": 6e+20}, "with_1e20_defects_per_cm3": {"fall_at_300_K_percent": 22, "added_thermal_resistivity_at_300_K_m_K_per_kW": 10, "conductivity_at_300_K_with_part_of_the_scattering_W_per_m_K": {"the change of mass alone": 25.6, "the change of the bonds alone": 23.2}, "other_conductivities_W_per_m_K": {"at 200 K": {"pure": 47.7, "with_defects": 33.1}, "at 400 K": {"pure": 19.9, "with_defects": 16.5}, "at 600 K": {"pure": 11.9, "with_defects": 10.5}, "with boundaries that limit free paths to 20 nm, at 300 K": {"pure": 3.5, "with_defects": 2.98}, "with boundaries that limit free paths to 100 nm, at 300 K": {"pure": 8.21, "with_defects": 6.47}, "with boundaries that limit free paths to 1000 nm, at 300 K": {"pure": 18.0, "with_defects": 13.5}}, "below_which_half_of_the_heat_is_carried_by_relaxation_times_at_300_K": {"frequency_THz": {"pure": 1.1}, "free_path_nm": {"pure": 470}}, "mean_scattering_rates_of_phonons_at_300_K_per_ns": {"0.5 THz": {"by_the_defects": 0.026, "by_their_mass_alone": 0.015, "by_their_bonds_alone": 0.011, "in_the_pure_crystal": 2.5}, "1 THz": {"by_the_defects": 0.9, "by_their_mass_alone": 0.29, "by_their_bonds_alone": 0.61, "in_the_pure_crystal": 4.1}, "1.5 THz": {"by_the_defects": 14, "by_their_mass_alone": 2.9, "by_their_bonds_alone": 12, "in_the_pure_crystal": 23}, "2 THz": {"by_the_defects": 71, "by_their_mass_alone": 9.4, "by_their_bonds_alone": 68, "in_the_pure_crystal": 88}}}, "lowest_resonance": {"frequency_THz": 2.0}, "the_guest's_neighbours": [{"to": "4 In", "distance_Å": 2.28, "stretching_constant_eV_per_Å2": 4.0}], "As's_neighbours_in_the_pure_crystal": [{"to": "4 In", "distance_Å": 2.65, "stretching_constant_eV_per_Å2": 5.3}], "principal_stiffnesses_against_moving_that_atom_alone_eV_per_Å2": {"N": [10.3, 10.3, 10.3], "As in the pure crystal": [9.8, 9.8, 9.8]}}, "PBEsol": {"mean_conductivity_at_300_K_W_per_m_K": {"pure": 21.6, "1e17 per cm³": 21.5, "1e18 per cm³": 21.5, "1e19 per cm³": 20.7, "1e20 per cm³": 16.6, "1e21 per cm³": 9.53}, "defects_per_cm3_that_lower_it_by": {"a tenth": 2.9e+19, "half": 6.5e+20}, "with_1e20_defects_per_cm3": {"fall_at_300_K_percent": 23, "added_thermal_resistivity_at_300_K_m_K_per_kW": 14, "conductivity_at_300_K_with_part_of_the_scattering_W_per_m_K": {"the change of mass alone": 19.4, "the change of the bonds alone": 17.4}, "other_conductivities_W_per_m_K": {"at 200 K": {"pure": 37.1, "with_defects": 25.3}, "at 400 K": {"pure": 14.6, "with_defects": 12.0}, "at 600 K": {"pure": 8.51, "with_defects": 7.56}, "with boundaries that limit free paths to 20 nm, at 300 K": {"pure": 3.21, "with_defects": 2.67}, "with boundaries that limit free paths to 100 nm, at 300 K": {"pure": 7.06, "with_defects": 5.38}, "with boundaries that limit free paths to 1000 nm, at 300 K": {"pure": 14.2, "with_defects": 10.4}}, "below_which_half_of_the_heat_is_carried_by_relaxation_times_at_300_K": {"frequency_THz": {"pure": 1.0}, "free_path_nm": {"pure": 360}}, "mean_scattering_rates_of_phonons_at_300_K_per_ns": {"0.5 THz": {"by_the_defects": 0.037, "by_their_mass_alone": 0.02, "by_their_bonds_alone": 0.016, "in_the_pure_crystal": 3.2}, "1 THz": {"by_the_defects": 1.9, "by_their_mass_alone": 0.47, "by_their_bonds_alone": 1.5, "in_the_pure_crystal": 7.5}, "1.5 THz": {"by_the_defects": 45, "by_their_mass_alone": 6.9, "by_their_bonds_alone": 43, "in_the_pure_crystal": 40}, "2 THz": {"by_the_defects": 67, "by_their_mass_alone": 8.8, "by_their_bonds_alone": 64, "in_the_pure_crystal": 110}}}, "lowest_resonance": {"frequency_THz": 2.2}, "the_guest's_neighbours": [{"to": "4 In", "distance_Å": 2.28, "stretching_constant_eV_per_Å2": 4.3}], "As's_neighbours_in_the_pure_crystal": [{"to": "4 In", "distance_Å": 2.65, "stretching_constant_eV_per_Å2": 5.2}], "principal_stiffnesses_against_moving_that_atom_alone_eV_per_Å2": {"N": [9.8, 9.8, 9.8], "As in the pure crystal": [9.1, 9.1, 9.1]}}}, "agreement": "At 300 K, 1e20 of these defects per cm³ lower the mean conductivity by 23% in r²SCAN, 22% in HSE06 and 23% in PBEsol. So the methods roughly agree on the added resistivity, whose largest value is 1.39 times the smallest. Beside that of the As that it replaces, the guest's mean stiffness is 5% higher in r²SCAN, 5% higher in HSE06 and 8% higher in PBEsol. In every method the change of the bonds alone scatters more than that of mass. The lowest resonance is at 1.9 THz in r²SCAN, 2.0 THz in HSE06 and 2.2 THz in PBEsol.", "structure": {"host": {"cell_in_Å": {"r²SCAN": {"a": 6.131}, "HSE06": {"a": 6.109}, "PBEsol": {"a": 6.123}}, "sites_in_r²SCAN": [["In", "4a", 0.0, 0.0, 0.0], ["As", "4c", 0.25, 0.25, 0.25]], "starting_structure": "a measured one from the Crystallography Open Database"}, "the_guest's_place_in_r²SCAN_as_fractions_of_the_cell": [0.25, 0.25, 0.25], "nearby_atoms_in_r²SCAN_in_Å_from_the_guest_with_x_along_a_and_y_in_the_plane_of_a_and_b": [["N", 0.0, 0.0, 0.0], ["In", -1.31, -1.31, -1.31], ["In", 1.31, 1.31, -1.31], ["In", 1.31, -1.31, 1.31], ["In", -1.31, 1.31, 1.31], ["As", 2.98, 2.98, 0.0], ["As", -2.98, -0.01, -2.98], ["As", 0.0, 2.98, -2.98], ["As", 2.98, -0.01, 2.98], ["As", 2.98, -2.98, 0.01], ["As", -0.01, -2.98, -2.98], ["As", 2.98, 0.0, -2.98], ["As", -2.98, 2.98, 0.01], ["As", -0.01, 2.98, 2.98], ["As", -2.98, -2.98, -0.01], ["As", 0.01, -2.98, 2.98], ["As", -2.98, 0.0, 2.98]]}, "notes": {"on all the methods": ["These values are for this defect alone, spread at random, with no clusters or precipitates. The higher concentrations may be far more than the crystal can dissolve.", "Spin–orbit coupling is left out.", "In r²SCAN, the added resistivity at 1e20 per cm³ changes by 1.6% without the finest mesh of wavevectors, by relaxation times.", "The pure crystal's band gap closes, or nearly so, at Γ in r²SCAN and PBEsol. The supercells' k-points avoid Γ, and have a gap.", "The pure crystal's own force constants and scattering rates were calculated once beforehand, in 125 core-hours, which the runs below leave out."]}, "run_times": ["r²SCAN relaxation in VASP, 9 runs (64 to 216 atoms): 803 to 2,083 s each on 32 vCPUs (AMD EPYC, Intel Xeon).", "r²SCAN relaxation in VASP (64 atoms): 226 s on 16 vCPUs (AMD EPYC).", "r²SCAN force constants in VASP (64 atoms): 1,123 s on 16 vCPUs (AMD EPYC).", "the change in the force constants, and the supercell's stability, 4 runs: 2 s each on 4 vCPUs (AMD EPYC, Intel Xeon).", "r²SCAN force constants in VASP, 3 runs (216 atoms): 2,077 to 3,060 s each on 32 vCPUs (AMD EPYC, Intel Xeon).", "the T-matrix, and the Boltzmann equation in phono3py, 3 runs: 307 to 335 s each on 16 vCPUs (Intel Xeon).", "the scattering's phase shifts, for any resonances, 3 runs: 85 to 97 s each on 16 vCPUs (AMD EPYC, Intel Xeon).", "HSE06 relaxation in VASP (64 atoms): 390 s on 16 vCPUs (Intel Xeon).", "HSE06 force constants in VASP (64 atoms): 1,803 s on 16 vCPUs (AMD EPYC).", "PBEsol relaxation in VASP, 2 runs (64 atoms): 283 to 331 s each on 16 vCPUs (AMD EPYC, Intel Xeon).", "PBEsol force constants in VASP (64 atoms): 389 s on 16 vCPUs (AMD EPYC)."]}